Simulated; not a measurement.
{"formula": "BaGa2Ge2O8", "space_group": "P2_1/c", "property": "point defect", "of": {"defect": "interstitial H"}, "method": {"name": "HSE06 supercell at one k-point, with the atoms held where r²SCAN left them after a search in PBEsol, and corrected for its size", "program": "VASP 6.6.1, with our DFT code for the band gap and the permittivities, and pydefect 0.10.1 for the correction", "known_error": "This sort of defect wasn't checked systematically, but donors' levels deeper than 0.1 eV were 0.3 eV from measured ones on average, and anion vacancies' 0.5 eV."}, "notes": ["Charges from +1 to −1 were calculated, in a supercell of 104 atoms whose images lie 12.8 Å apart. There, at one mean-value k-point, away from Γ, VASP relaxed eleven defect structures with PBEsol, and then, with r²SCAN, the best at each charge that the defect held. A relaxation stops, often at its first step in the second functional, once it is predicted to gain under 4 meV more in the first or 8 meV in the second, and that gain is counted. One that runs out of steps may have up to 50 meV left. The size correction (after Kumagai and Oba) uses a static permittivity of 7.1 to 7.3 by axis.", "Only its likeliest places were calculated, so a lower one may have been missed. Only the nearest neighbours are listed, so longer bonds may be left out.", "The remaining notes are on the crystal's structure and ground state.", "The gap in r²SCAN is typically 20 to 30% too narrow, by our tests."], "caution": "Some of these results are doubtful; see the notes after them.", "structure": {"cell": {"a": 8.794, "b": 9.954, "c": 9.372, "beta": 90.32}, "sites": [["Ba", "4e", 0.2499, 0.0879, 0.1087], ["Ga", "4e", 0.0712, 0.6919, 0.0615], ["Ga", "4e", 0.4328, 0.0798, 0.7288], ["Ge", "4e", 0.0628, 0.0835, 0.7355], ["Ge", "4e", 0.4386, 0.6961, 0.065], ["O", "4e", 0.006, 0.0771, 0.3027], ["O", "4e", 0.0587, 0.6336, 0.6257], ["O", "4e", 0.0629, 0.1916, 0.5898], ["O", "4e", 0.2447, 0.0879, 0.8137], ["O", "4e", 0.2609, 0.6433, 0.0065], ["O", "4e", 0.4297, 0.1906, 0.5746], ["O", "4e", 0.4411, 0.6363, 0.624], ["O", "4e", 0.4928, 0.0896, 0.2992]], "relaxed_in": "r²SCAN", "starting_structure": "a measured one from the Crystallography Open Database"}, "values": {"host_band_gap_eV": 5.32, "stable_charges": null, "transition_levels": [{"charges": "+1/-1", "above_valence_band_eV": null, "below_conduction_band_eV": null}]}, "ground_state": {"method": "r²SCAN", "program": "our DFT code", "energy_above_hull_meV_per_atom": 0, "magnetic_order": "none"}, "notes_on_the_results": {"notes": ["VASP then ran HSE06 on three of the defect's structures and on the perfect cell, with the atoms held. Those are the states that were stable in r²SCAN or might become so, and the hybrid hasn't tested any other charge. The valence-band top is the perfect cell's highest level, moved by r²SCAN's step from its k-point to the true top, and the gap of 5.3 eV is HSE06's by our DFT code.", "As the Fermi level rises through the gap, the defect's charge seems to go from +1 to −1. (+1/−1) isn't settled: at a charge of 0, the study in r²SCAN, with self-interaction taken out, traps its electron, and the hybrid binds it less than that study does, and by under 0.6 eV if at all, on a structure from that study. Whatever that state's energy, the charges +1 and −1 cross 4.44 eV above the valence-band top and 0.88 eV below the conduction-band bottom, so the donor level is at least that deep. The charge of −1 may not be stable at all, since the state at a charge of 0 may lie lower.", "Counting from the valence-band top, the study from r²SCAN's energies, in the same gap, has (+1/0) at 4.24 eV; (0/−1) at 4.32 eV. That study's energy at a charge of 0 isn't plain r²SCAN's, whose self-interaction tends to spread a carrier. The trapped electron's energy is taken from its orbital, as calculated in the same structure without that carrier. Not all of that study's levels are settled.", "At a charge of +1, it has 1 O at 0.98 Å. At a charge of −1, it has 1 Ge at 1.61 Å, and one O atom has moved 0.9 Å away from it.", "With self-interaction taken out, the study in r²SCAN traps an electron 1.08 eV from the conduction-band bottom, at a charge of 0. Methods can differ by half an eV or more on such a carrier, even on one structure.", "These further numbers aren't settled. A state at a charge of 0 isn't counted, since a carrier is bound less than in r²SCAN with its self-interaction taken out. If it is counted, then by HSE06's own states, at +1, 0 and −1, the metastable (+1/0) lies 0.26 eV below the conduction-band bottom.", "HSE06 often makes so wide a gap too narrow, by a few tenths of an eV or, in the widest, by over 2 eV, so levels may lie further from one edge or both than is given, and one just inside the true gap may be missed.", "The remaining notes are on the crystal's structure and ground state.", "An estimate puts this formula's other structure higher. It rests on a stored DFT result in our DFT code's r²SCAN+rVV10, shifted by a fit to the scale of our DFT code's r²SCAN. Only the shift depends on a structure that a learned potential relaxed."]}, "run_times": {"this_property": ["Our DFT code, r²SCAN single point (52 atoms, 16 k-points): 18 s on 16 vCPUs (AMD EPYC).", "Our DFT code, HSE06 single point with band energies (52 atoms, 8 k-points, bands at 1 k-point): 3.6 min on 32 vCPUs (AMD EPYC).", "Our DFT code, r²SCAN single point with band energies (52 atoms, 24 k-points, bands at 4 k-points): 23 s on 16 vCPUs (AMD EPYC).", "Our DFT code, r²SCAN DFPT Γ-point phonons, permittivity and Born charges with their ground state (52 atoms, 16 k-points, further k-points of its own for the field's response): 4.8 min on 16 vCPUs (AMD EPYC).", "pydefect, finite-size charge corrections, 17 runs: 2 to 4 s each on 4 vCPUs (AMD EPYC), summing to 46 s.", "Its runs, timed or not, include those on the perfect crystal, and the semilocal search for the defect's structures."]}}